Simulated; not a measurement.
{"formula": "C14H18BrClN2", "space_group": "P-1", "property": "Bader charges", "method": {"name": "r²SCAN+rVV10, with Bader's analysis of the density", "program": "our DFT code", "known_error": "In our tests on over 100 crystals, our DFT code's and VASP's mean charges of an element differed by 0.01 e in the median, and by about 0.3 e at most, in perchlorates, where our DFT code's match a calculation with all the electrons."}, "notes": ["Sites are numbered by element in the order of the structure's list, and are given only where an element's atoms differ by 0.05 e or more.", "A Bader charge is not an oxidation state: in a salt it's usually smaller, and in an alloy it also counts how the atoms share the space.", "Our own script averages the atoms' charges, and gives any maximum of the density on a bond between two like atoms of a non-metal or metalloid to those atoms.", "The remaining notes are on the crystal's structure and ground state.", "In a crystal of molecules, the gap in r²SCAN+rVV10 was typically 35 to 45% narrower than by G₀W₀ in our tests."], "values": {"mean_charges_e": {"C": 0.08, "H": 0.1, "N": -1.08, "Br": -0.12, "Cl": -0.76}, "charges_of_unlike_sites_e": {"C1": 0.35, "C2": -0.1, "C3": -0.09, "C4": 0.35, "C5": 0.25, "C6": 0.01, "C7": 0.33, "C8": 0.02, "C9": -0.13, "C10": -0.02, "C11": 0.25, "C12": -0.02, "C13": -0.02, "C14": 0.02, "H1": 0.05, "H2": 0.05, "H3": 0.0, "H4": 0.07, "H5": 0.06, "H6": 0.04, "H7": 0.07, "H8": 0.08, "H9": 0.05, "H10": 0.08, "H11": 0.05, "H12": 0.03, "H13": 0.49, "H14": 0.07, "H15": 0.05, "H16": 0.48, "H17": 0.08, "H18": 0.06, "N1": -1.04, "N2": -1.12}, "mean_basin_volumes_Å3": {"C": 9.7, "H": 6.0, "N": 10.8, "Br": 33.9, "Cl": 36.9}}, "structure": {"cell": {"a": 7.363, "b": 7.346, "c": 13.137, "alpha": 83.16, "beta": 89.84, "gamma": 76.89}, "sites": [["C", "2i", 0.0084, 0.2417, 0.1276], ["C", "2i", 0.0866, 0.4091, 0.1395], ["C", "2i", 0.1003, 0.4781, 0.2275], ["C", "2i", 0.099, 0.0209, 0.7633], ["C", "2i", 0.1916, 0.0668, 0.8568], ["C", "2i", 0.2433, 0.9496, 0.6826], ["C", "2i", 0.2656, 0.7574, 0.7502], ["C", "2i", 0.28, 0.9867, 0.4022], ["C", "2i", 0.3137, 0.7919, 0.4166], ["C", "2i", 0.3755, 0.2342, 0.6418], ["C", "2i", 0.4002, 0.7399, 0.8397], ["C", "2i", 0.4026, 0.0384, 0.6547], ["C", "2i", 0.4234, 0.0702, 0.3668], ["C", "2i", 0.4833, 0.6795, 0.394], ["H", "2i", 0.025, 0.8695, 0.2607], ["H", "2i", 0.0499, 0.4154, 0.2978], ["H", "2i", 0.0892, 0.7261, 0.9394], ["H", "2i", 0.1226, 0.1267, 0.1086], ["H", "2i", 0.0996, 0.0663, 0.9221], ["H", "2i", 0.1407, 0.4728, 0.0702], ["H", "2i", 0.167, 0.5946, 0.2304], ["H", "2i", 0.1457, 0.0728, 0.4184], ["H", "2i", 0.1653, 0.943, 0.613], ["H", "2i", 0.2272, 0.2038, 0.8443], ["H", "2i", 0.2413, 0.3212, 0.6584], ["H", "2i", 0.2938, 0.6277, 0.714], ["H", "2i", 0.3773, 0.8891, 0.9655], ["H", "2i", 0.3805, 0.6314, 0.9004], ["H", "2i", 0.3983, 0.2227, 0.3578], ["H", "2i", 0.479, 0.9906, 0.8677], ["H", "2i", 0.4549, 0.2971, 0.1829], ["H", "2i", 0.4943, 0.4724, 0.5952], ["N", "2i", 0.0691, 0.8276, 0.7785], ["N", "2i", 0.3709, 0.9232, 0.885], ["Br", "2i", 0.1223, 0.6745, 0.4719], ["Cl", "2i", 0.3676, 0.8003, 0.1125]], "relaxed_in": "r²SCAN+rVV10", "starting_structure": "a measured one from the Crystallography Open Database"}, "ground_state": {"method": "r²SCAN+rVV10", "program": "our DFT code", "energy_above_hull_meV_per_atom": 244, "magnetic_order": "none"}, "notes_on_the_results": {"notes": ["The basins leave out 2% of the cell, where the density is under 0.001 electrons per bohr³."]}, "run_times": {"this_property": ["Our DFT code, r²SCAN+rVV10 single point with Bader charges (72 atoms, 60 k-points): 40 s on 16 vCPUs (Intel Xeon)."]}}